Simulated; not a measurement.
{"formula": "CuAu2Te4", "space_group": "C2/m", "property": "plasma frequency and Fermi velocity", "method": {"name": "r²SCAN", "program": "The DFT code and BoltzTraP2 26.3.1", "known_error": "In our tests on 28 metals, its plasma frequencies missed the measured ones by 13% in the median and were mostly too high, most of all in the magnets Fe and FeSn, at 1.7 and 2.6 times the measured."}, "notes": ["BoltzTraP2 interpolated the bands from 952 irreducible k-points. The sums over the Fermi surface are at 300 K, without spin–orbit coupling. The plasma frequency is Drude's, unscreened. All electrons are taken to have one mean free path λ, which isn't calculated. Correlations that make electrons heavier are left out."], "structure": {"cell": {"a": 13.038, "b": 4.268, "c": 7.445, "beta": 124.4}, "sites": [["Cu", "2a", 0, 0, 0], ["Au", "4i", 0.2533, 0, 0.2599], ["Te", "4i", 0.1099, 0, 0.4539], ["Te", "4i", 0.387, 0, 0.0571]], "relaxed_in": "r²SCAN", "starting_structure": "a calculated one from the Alexandria database"}, "values": {"plasma_frequency_eV": 6.09, "rms_fermi_velocity_1e5_m_per_s": 8.69, "resistivity_times_mean_free_path_1e-16_ohm_m2": 12.2, "lowest_plasma_frequency_eV": 5.65, "highest_plasma_frequency_eV": 6.56, "resistivity_times_mean_free_path_along_best_axis_1e-16_ohm_m2": 10.6, "resistivity_times_mean_free_path_along_worst_axis_1e-16_ohm_m2": 13.7}, "ground_state": {"method": "r²SCAN", "program": "dft", "energy_above_hull_meV_per_atom": 114, "magnetic_order": "none"}, "notes_on_the_results": {"notes": ["The plasma frequency is 6.56 eV normal to the bc plane, 6.03 along c and 5.65 along b, with a root mean square of 6.09. On their own k-mesh, these sums have 0.46 states per eV and atom at the Fermi level.", "The resistivity times λ is 10.6 × 10⁻¹⁶ Ω m² at 10° from the normal to the bc plane, 12.7 at 10° from c and 13.7 along b, with a harmonic mean of 12.2."]}, "run_times": {"this_property": ["r²SCAN single point with band energies, 5 runs (7 atoms, 288 k-points): from 13 s (bands at 137 k-points) to 26 s (bands at 952 k-points) on 16 vCPUs (AMD EPYC), summing to 83 s.", "BoltzTraP2, band interpolation and Boltzmann transport, 3 runs (7 atoms, 5 bands): from 10 s (137 irreducible k-points) to 18 s (952 irreducible k-points) on 4 vCPUs (Intel Xeon), summing to 40 s.", "Together these used 25 vCPU-minutes."]}}